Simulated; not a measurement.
{"formula": "Tl2Cu2SnS4", "space_group": "Ibam", "property": "relaxed structure and ground state", "method": {"name": "PBE", "program": "VASP 6.6.1", "in_general": "The crystal is relaxed with density functional theory in VASP, a plane-wave PAW code, using PBE, a GGA functional, with spin. DFT starts from a learned potential's guess (PET-MAD or PET-OMat) where that lies near the starting structure, and from the starting structure too where the guess goes far. A few collinear magnetic orders are tried wherever a moment survives, and the relaxation keeps the starting symmetry unless such an order lowers it. All this is at 0 K, for perfectly ordered crystals, without zero-point energy, spin–orbit coupling, a Hubbard U or long-range dispersion forces. VASP gives the energies, forces and stresses, and our own optimiser moves the atoms and the cell, with the stress corrected for the finite cutoff.", "caveats": ["Spin–orbit coupling, which is left out, may narrow or close this gap. In our tests on 202 insulators with thallium, pooled over methods from PBE and r²SCAN to hybrids and G₀W₀, it took 0.15 eV off the gap in the median, and up to 1.0."]}, "structure": {"cell": {"a": 5.317, "b": 11.71, "c": 13.762}, "sites": [["Tl", "8j", 0.2382, 0.3794, 0], ["Cu", "8g", 0, 0.2734, 0.25], ["Sn", "4a", 0, 0, 0.25], ["S", "16k", 0.232, 0.1317, 0.1455]], "relaxed_in": "PBE", "starting_structure": "a measured one from the Crystallography Open Database", "before_relaxation": {"space_group": "Ibam", "cell": {"a": 5.379, "b": 11.268, "c": 13.413}, "sites": [["Tl", "8j", 0.2345, 0.3784, 0], ["Cu", "8g", 0, 0.2809, 0.25], ["Sn", "4a", 0, 0, 0.25], ["S", "16k", 0.2309, 0.1283, 0.1415]]}}, "values": {"volume_Å3_per_atom": 23.8, "density_g_per_cm3": 6.07, "formation_energy_eV_per_atom": -0.317, "band_gap_eV": 0.21, "least_direct_gap_eV": 0.6, "magnetic_order": "none"}, "measured": ["Measured at 175 K: a = 5.379 Å, b = 11.268 Å and c = 13.413 Å (McGuire et al., Chemistry of Materials, 2005; COD 4000522). The relaxed volume is 5.4% larger. In the measured cell, the relaxed fractional coordinates put every atom within 0.09 Å of its measured place."], "notes_on_the_results": {"notes": ["Relaxed Tl₂Cu₂SnS₄: space group Ibam, 18 atoms in the primitive cell, 23.80 Å³ per atom, 6.07 g/cm³", "Neighbours: Tl has 8 S at 3.30 to 3.57 Å and 1 Tl at 3.79 Å [TlS₈ cube]. Cu has 4 S (2 at 2.31 and 2 at 2.52 Å) and 2 Cu at 2.71 Å [CuS₄ tetrahedron, angles 98 to 122°]. Sn has 4 S at 2.44 Å [SnS₄ tetrahedron, angles 102 to 119°]. S has 2 Cu at 2.31 and 2.52 Å, 1 Sn at 2.44 Å and 4 Tl at 3.30 to 3.57 Å. The shortest Cu–Sn distance is 3.20 Å, Tl–Cu 3.87 Å and Tl–Sn 3.97 Å.", "Formation energy: −0.317 eV per atom, from hcp Tl (space group P6_3/mmc), fcc Cu (space group Fm-3m), grey Sn (space group Fd-3m) and orthorhombic S₈ (space group Fddd).", "Magnetism: no moments survive from a start with parallel spins.", "Band gap (PBE): 0.21 eV, indirect, from a point near k = (0.35, 0, 0) to Γ. The least direct gap is 0.60 eV, at Γ. Spin–orbit coupling, which is left out, may narrow or close this gap. In our tests on 202 insulators with thallium, pooled over methods from PBE and r²SCAN to hybrids and G₀W₀, it took 0.15 eV off the gap in the median, and up to 1.0. Here k is in the reciprocal axes of the conventional cell."]}, "run_times": {"this_calculation": ["VASP, PBE single point, 2 runs (18 atoms): 1.8 min (12 k-points, spin-polarised, light settings) and 4.6 min (96 k-points) on 32 vCPUs (AMD EPYC).", "The learned potential PET-OMat, finite-difference Hessian to precondition DFT's relaxation, 2 runs (18 atoms): 10 to 14 s each on 4 vCPUs.", "VASP, PBE relaxation, 2 runs (18 atoms): 7.6 min (72 k-points, 5 steps) and 8.2 min (24 k-points, 4 steps) on 32 vCPUs (AMD EPYC).", "VASP, PBE single point with band energies (18 atoms, 72 k-points, bands at 84 k-points): 5.4 min on 32 vCPUs (AMD EPYC).", "Together these used 15 vCPU-hours."]}}